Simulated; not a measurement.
{"formula": "CuMgScSe3", "space_group": "P2_1/m", "property": "band gap under pressure", "method": {"name": "r²SCAN, from cells of slightly less and more volume with the shape and atoms relaxed, at 0 K", "program": "dft", "known_error": "In our tests of r²SCAN on nine mostly stiff crystals without moments, the gap's dE/d ln V was on average 1.0 eV from the measured one and its dE/dP 7 meV per GPa, though a soft crystal's error per GPa can be many times that."}, "notes": ["The remaining notes are on the crystal's structure and ground state.", "r²SCAN puts Cu's and Ag's filled d levels too high, so such a compound's gap is typically 0.6 to 1.1 eV too narrow, and can close."], "caution": "Some of these results are doubtful; see the notes after them.", "values": {"gap_slope_with_pressure_meV_per_GPa": -12.7, "gap_slope_with_log_volume_eV": 0.77, "least_direct_gap_slope_with_log_volume_eV": 0.74, "hydrostatic_bulk_modulus_GPa": 61.1}, "structure": {"cell": {"a": 7.429, "b": 3.751, "c": 8.994, "beta": 102.03}, "sites": [["Cu", "2e", 0.0839, 0.25, 0.0802], ["Mg", "2e", 0.2103, 0.25, 0.7779], ["Sc", "2e", 0.6796, 0.25, 0.6749], ["Se", "2e", 0.0693, 0.25, 0.3443], ["Se", "2e", 0.5909, 0.25, 0.3542], ["Se", "2e", 0.7295, 0.25, 0.9814]], "relaxed_in": "r²SCAN", "starting_structure": "a calculated one from the Open Quantum Materials Database"}, "ground_state": {"method": "r²SCAN", "program": "dft", "energy_above_hull_meV_per_atom": 79, "band_gap_eV": 0.71, "magnetic_order": "none"}, "notes_on_the_results": {"notes": ["With 2% less and more volume (steps of 0.02 in ln V), and the shape and atoms relaxed, the pressure changes by +1.28 and −1.17 GPa, which is a bulk modulus of 61.1 GPa. Each 1% of volume changes a by 0.40%, b by 0.26% and c by 0.34%, and the angles too.", "The r²SCAN gap changes by −15 meV when squeezed and by +16 meV when stretched, so dE/d ln V is 0.77 eV and dE/dP is −12.7 meV per GPa.", "The least direct gap changes by −15 meV when squeezed and by +15 meV when stretched, so its dE/d ln V is 0.74 eV and its dE/dP is −12.1 meV per GPa.", "A slope of under 1 eV in the volume is within the method's error, so even its sign is unsure."]}, "run_times": {"this_property": ["r²SCAN relaxation in a fixed cell, 7 runs (12 atoms, 150 k-points): from 12 s (2 steps) to 25 s (5 steps) on 16 vCPUs (AMD EPYC), summing to 2.1 min.", "r²SCAN single point with band energies, 3 runs (12 atoms): from 8 s (100 k-points, bands at 47 k-points) to 8 s (96 k-points, bands at 59 k-points) on 16 vCPUs (AMD EPYC), summing to 24 s.", "Together these used 40 vCPU-minutes."]}}